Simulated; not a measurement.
{"formula": "LaMg2GaGe", "space_group": "I4mm", "property": "electric field gradients and quadrupole couplings", "method": {"name": "r²SCAN", "program": "dft", "known_error": "In our tests on 74 crystals, none a known magnet or with a U, 83 quadrupole couplings lay typically 10% from the measured ones, but small ones can be far off, and in four salts with nearly degenerate d orbitals Fe's Mössbauer splittings were mostly 1.6 to 3 times too large."}, "notes": ["The gradients are for atoms at rest. Vzz is the tensor's principal value of largest size. A coupling is the size of eQVzz/h, for the isotope's tabulated quadrupole moment Q (Stone, IAEA, INDC(NDS)-0833, 2021).", "The gradients are those of the magnetic state, whose order, uneven filling of the orbitals or slight distortion can give a site a gradient or an asymmetry that the structure's symmetry forbids. Where it makes a site's atoms differ, the largest is given. An NQR line leaves out the hyperfine field of that order, which would split it."], "caution": "Some of these results are doubtful; see the notes after them.", "values": {"sites": {"La": {"Vzz_1e21_V_per_m2": 5.43, "asymmetry": 0.0, "isotope": "139La", "quadrupole_coupling_size_MHz": 27.1, "highest_NQR_line_MHz": 5.8}, "Mg": {"Vzz_1e21_V_per_m2": -0.62, "asymmetry": 0.63, "isotope": "25Mg", "quadrupole_coupling_size_MHz": 2.99, "highest_NQR_line_MHz": 0.842}, "Ga": {"Vzz_1e21_V_per_m2": 3.33, "asymmetry": 0.0, "Vzz_axis": "along c (towards a neighbouring Ge)", "isotope": "69Ga", "quadrupole_coupling_size_MHz": 13.8, "highest_NQR_line_MHz": 6.89}, "Ge": {"Vzz_1e21_V_per_m2": 7.15, "asymmetry": 0.0, "isotope": "73Ge", "quadrupole_coupling_size_MHz": 33.9, "highest_NQR_line_MHz": 5.65}}}, "structure": {"cell": {"a": 4.404, "c": 11.645}, "sites": [["La", "2a", 0, 0, 0], ["Mg", "4b", 0, 0.5, 0.2483], ["Ga", "2a", 0, 0, 0.3882], ["Ge", "2a", 0, 0, 0.6032]], "relaxed_in": "r²SCAN", "starting_structure": "a calculated one from the Open Quantum Materials Database"}, "ground_state": {"method": "r²SCAN", "program": "dft", "energy_above_hull_meV_per_atom": 18, "magnetic_order": "ferromagnetic"}, "notes_on_the_results": {"notes": ["By Löwdin's projections, Ga's p orbital along the axis of Vzz holds 0.91 electrons, and the two across it 1.08 each on average. These counts move charge from anions to cations, so they compare only between sites with like neighbours, and to about 0.03 electron. In our tests an imbalance of under 0.2 electron followed the gradient poorly.", "At La, Mg and Ge, a coarser mesh of k-points may change the gradient by up to a quarter, or by 0.04 × 10²¹ V/m² where it is small.", "The remaining notes are on the crystal's structure and ground state.", "DFT often gives a metal weak moments that the real one lacks, so this one's may not be real."]}, "run_times": {"this_property": ["r²SCAN single point with electric field gradients (5 atoms, 4,000 k-points, spin-polarised): 75 s on 16 vCPUs (AMD EPYC).", "r²SCAN single point with electric field gradients (5 atoms, 1,600 k-points, spin-polarised): 1.8 min on 4 vCPUs (AMD EPYC).", "r²SCAN single point (5 atoms, 864 k-points, spin-polarised): 84 s on 4 vCPUs (AMD EPYC).", "Together these used 33 vCPU-minutes."]}}